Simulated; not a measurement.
{"formula": "Hf2IrGe2", "space_group": "C2/m", "property": "Bader charges", "method": {"name": "r²SCAN, with Bader's analysis of the density", "program": "our DFT code", "known_error": "In our tests on over 100 crystals, our DFT code's and VASP's mean charges of an element differed by 0.01 e in the median, and by about 0.3 e at most, in perchlorates, where our DFT code's match a calculation with all the electrons."}, "notes": ["Sites are numbered by element in the order of the structure's list, and are given only where an element's atoms differ by 0.05 e or more.", "A Bader charge is not an oxidation state: in a salt it's usually smaller, and in an alloy it also counts how the atoms share the space.", "Our own script averages the atoms' charges, and gives any maximum of the density on a bond between two like atoms of a non-metal or metalloid to those atoms.", "Electrons between the atoms, as in an electride, count as an atom's unless the density has a maximum there.", "The values leave out spin–orbit coupling."], "values": {"mean_charges_e": {"Hf": 1.61, "Ir": -1.73, "Ge": -0.75}, "charges_of_unlike_sites_e": {"Hf1": 1.66, "Hf2": 1.57, "Ge1": -0.26, "Ge2": -1.23}, "mean_basin_volumes_Å3": {"Hf": 14.4, "Ir": 22.1, "Ge": 18.7}}, "structure": {"cell": {"a": 9.929, "b": 4.029, "c": 9.877, "beta": 116.72}, "sites": [["Hf", "4i", 0.0065, 0, 0.1778], ["Hf", "4i", 0.1828, 0, 0.6143], ["Ir", "4i", 0.2837, 0, 0.1742], ["Ge", "4i", 0.3567, 0, 0.9544], ["Ge", "4i", 0.4564, 0, 0.6125]], "relaxed_in": "r²SCAN", "starting_structure": "a calculated one from the Alexandria database"}, "ground_state": {"method": "r²SCAN", "program": "our DFT code", "energy_above_hull_meV_per_atom": 42, "magnetic_order": "none"}, "notes_on_the_results": {"notes": ["The remaining notes are on the crystal's structure and ground state.", "Another structure of this formula, one from Alexandria in space group P4/mbm, lies 5 meV per atom below the crystal."]}, "run_times": {"this_property": ["Our DFT code, r²SCAN single point with Bader charges (10 atoms, 540 k-points): 33 s on 16 vCPUs (Intel Xeon)."]}}